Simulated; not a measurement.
{"material": "amorphous In₃₈Sn₃₄W₁₈Si₁₀ oxide", "nominal_atomic_percent": {"In": 12.71, "O": 66.56, "Si": 3.34, "Sn": 11.37, "W": 6.02}, "how_its_cells_were_made": "The learned potential PET-MAD-S 1.6 cooled 6 melts of about 98 atoms (starting temperature 3200 to 3700 K) at 71 to 82 K/ps, with its pressure corrected to DFT's, to 45% of their starting temperature, and then to 300 K in a few ps. VASP, in r²SCAN+rVV10 without spin, then relaxed each glass's atoms and volume at 0 K. Springs kept the hot anions from pairing. So fast a quench leaves more disorder than a real glass has, and the composition may really crystallise or unmix.", "cell": "Number 6 of 6. One cell's values scatter about the glass's.", "atoms_in_the_cell": {"In": 12, "O": 66, "Si": 4, "Sn": 11, "W": 6}, "structure": {"method": "A learned potential's quench, last relaxed in r²SCAN+rVV10 by our DFT code.", "cubic_cell_side_angstrom": 11.046, "positions_angstrom": {"In": [[7.16, 2.34, 9.97], [4.51, 2.88, 1.23], [1.1, 1.05, 0.86], [9.75, 6.2, 1.79], [2.24, 4.32, 10.2], [0.04, 0.79, 6.69], [5.15, 8.85, 5.07], [3.76, 11.03, 2.75], [9.22, 10.05, 1.14], [8.69, 7.23, 9.95], [3.81, 0.77, 6.16], [8.09, 5.24, 6.86]], "O": [[5.49, 7.36, 6.54], [1.97, 3.72, 4.32], [3.13, 10.48, 4.69], [4.31, 2.69, 5.34], [4.16, 3.57, 10.08], [9.98, 1.59, 4.89], [7.41, 6.34, 8.44], [2.98, 10.67, 7.77], [6.59, 2.92, 0.84], [10.9, 10.58, 2.28], [2.68, 4.25, 1.28], [3.98, 5.49, 5.09], [1.86, 1.74, 6.28], [1.55, 8.32, 3.32], [9.47, 8.73, 4.07], [1.56, 6.16, 9.59], [0.25, 2.49, 2.25], [6.3, 3.51, 8.49], [7.63, 0.61, 8.82], [5.25, 0.88, 10.29], [0.47, 10.48, 5.17], [8.69, 6.18, 3.45], [6.86, 8.05, 3.92], [5.85, 9.86, 0.92], [3.61, 9.6, 10.23], [7.86, 0.55, 0.4], [3.92, 4.38, 7.52], [0.21, 7.86, 6.09], [10.06, 7.59, 8.38], [9.06, 10.53, 6.02], [2.15, 7.9, 7.8], [4.81, 9.19, 3.06], [9.14, 3.87, 5.8], [4.26, 1.81, 8.05], [7.52, 1.78, 6.04], [10.76, 0.31, 10.6], [2.44, 7.55, 0.8], [5.32, 1.29, 2.59], [4.32, 7.02, 8.91], [2.5, 1.06, 10.19], [9.59, 5.76, 10.94], [8.93, 3.37, 9.9], [8.18, 10.94, 2.93], [1.39, 3.61, 8.33], [2.77, 1.84, 2.01], [10.77, 10.19, 8.07], [5.53, 6.99, 1.36], [8.03, 8.29, 1.54], [7.65, 9.13, 7.52], [10.69, 8.1, 1.35], [0.45, 5.2, 2.51], [5.64, 10.72, 5.84], [5.49, 10.0, 8.55], [2.25, 10.29, 1.43], [0.48, 3.22, 10.63], [8.53, 7.15, 5.86], [6.57, 4.67, 5.44], [7.95, 2.73, 3.58], [10.25, 2.04, 8.07], [6.9, 8.35, 10.13], [1.81, 5.6, 6.49], [10.24, 4.99, 8.07], [3.3, 7.91, 5.43], [9.35, 9.33, 10.21], [0.97, 9.07, 10.29], [5.12, 4.15, 2.89]], "Si": [[4.72, 3.32, 8.54], [8.41, 7.52, 4.26], [10.78, 10.0, 9.7], [8.61, 2.54, 5.08]], "Sn": [[1.71, 8.98, 5.24], [3.64, 6.57, 6.92], [2.63, 7.91, 9.77], [2.22, 3.64, 6.48], [6.71, 10.39, 10.18], [7.26, 0.04, 6.95], [9.54, 8.73, 6.81], [0.57, 6.55, 7.77], [6.13, 7.94, 8.34], [7.23, 1.52, 2.18], [9.84, 10.74, 4.05]], "W": [[6.23, 8.41, 1.97], [1.45, 3.75, 2.61], [3.75, 0.13, 9.33], [10.5, 3.45, 9.1], [1.33, 8.7, 1.6], [5.08, 4.18, 4.65]]}}, "density": {"method": "The volume that VASP's r²SCAN+rVV10 gave after the learned potential's quench.", "known_error": "It was 4% from the measured density (root mean square) in 45 oxide glasses and dense films.", "g_per_cm3": 6.1}, "thermal_conductivity": {"method": "Calculated by the harmonic theory of Allen and Feldman, in r²SCAN+rVV10 without spin, by our plane-wave PAW DFT code. That relaxed the cell's atoms again at its volume, to 0.003 eV/Å, and found its force constants by perturbation theory, at 500 eV and Γ. They were interpolated to 4×4×4 wavevectors, with the long-ranged forces of the Born charges. A mode's diffusivity sums its couplings to the others by the heat flux, and we gave that sum's delta function a Gaussian's standard deviation of 1.1 meV, which is four spacings of the lower half of the modes. The modes have Bose–Einstein statistics, and the structure is frozen at every temperature. Anharmonicity, the long free paths of sound waves, any electrons' heat and a film's interfaces are left out.", "known_error": "It usually reads low, and it failed its check on films. For about 55 bulk oxide glasses at room temperature, it gave a median 0.8 of the measured value, and 0.65 to 1.1 for eight in ten. About a quarter of those were measured as diffusivities, which we multiplied by our own heat capacities. For 19 oxide and nitride films the median was 0.8 too, but that range was 0.5 to 1.6, and it predicted the changes between one laboratory's films no better than assuming none. In–Zn and In–Ga–Zn oxides read 0.45 to 0.75, and no oxide of Hf or Zr could be checked. Other temperatures are nearly unchecked, and the cold values can be much lower still, as Si₃N₄'s was at 100 K.", "at_300_k_w_per_m_k": 0.545, "along_x_y_and_z_at_300_k_w_per_m_k": [0.555, 0.485, 0.594], "by_temperature_w_per_m_k": {"100 K": 0.32, "150 K": 0.41, "200 K": 0.47, "250 K": 0.513, "300 K": 0.545, "400 K": 0.585, "500 K": 0.608, "600 K": 0.623}}, "dielectric_response": {"method": "Perturbation theory in r²SCAN+rVV10 by our DFT code, on a shifted 2×2×2 mesh, with the ions' part from the harmonic modes at Γ. One soft mode can dominate that part in a cell.", "known_error": "These weren't themselves checked against measurements. In 356 oxide cells both constants were a median 2% above those of a method in VASP, whose static constant erred by about 25% against measured oxides. That one was 1.6 to 1.8 times too high for five of nine films with much La or Zr, and only 0.4 to 0.6 of the four highest measured constants, those of Nb₂O₅, SrTa₂O₆, LaLuO₃ and a bismuth borate.", "electronic_dielectric_constant": 3.75, "static_dielectric_constant": 12.5, "mean_born_charges_e": {"In": 3.4, "O": -1.95, "Si": 3.31, "Sn": 4.08, "W": 5.01}}, "run_times": ["r²SCAN+rVV10 relaxation, perturbation theory with a field and Allen–Feldman sums in our DFT code (99 atoms): 644 s on 16 vCPUs (AMD EPYC)."]}